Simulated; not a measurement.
{"formula": "Ca3GeN", "space_group": "Pm-3m", "property": "shifts of the vibrations at Γ with pressure", "method": {"name": "harmonic modes at Γ, from force constants by displacements in r²SCAN, in cells with 2% less and more volume, with the shape and atoms relaxed, in the same magnetic order", "program": "The DFT code, with our own scripts for the modes and their slopes", "known_error": "In our only test on a metal, Sb, the slope was nearly twice the measured one, while in 14 insulators without moments, half of 62 measured slopes, all under 10 cm⁻¹ per GPa, were met within 0.4."}, "notes": ["A Grüneisen parameter is −d ln ν/d ln V, and a slope is that times the frequency over the bulk modulus, both at zero pressure and 0 K.", "In our tests, two codes' Grüneisen parameters differed by up to 0.15 for lines above 170 cm⁻¹, and mostly by up to 0.4 for those from 90 to 150, and none under 90 was compared. For a line near 90 cm⁻¹ that pressure softens fast, they were −5.9 and −4.4.", "In our tests on 20 non-magnetic metals in r²SCAN, 1.5 times the k-points along each axis changed the highest line's Grüneisen parameter by 3% or less in 18, and by 10 and 14% in the other two.", "The k-points can move a metal's low modes far: in our tests a denser mesh raised one by half in one metal, and made a large imaginary one real in another."], "caution": "Some of these results are doubtful; see the notes after them.", "values": {"highest_mode_slope_cm-1_per_GPa": 11.2, "highest_mode_gruneisen_parameter": 1.94, "least_gruneisen_parameter_of_modes_from_50_cm-1": 0.4, "modes": [{"frequency_cm-1": 118, "symmetry": "T1u", "allowed_in": "infrared", "gruneisen_parameter": 2.0, "slope_cm-1_per_GPa": 4.0, "kinetic_energy_and_motion": "Ge 65%, Ca 33%"}, {"frequency_cm-1": 137, "symmetry": "T2u", "allowed_in": "neither Raman nor infrared", "gruneisen_parameter": 0.4, "slope_cm-1_per_GPa": 0.8, "kinetic_energy_and_motion": "Ca 100%"}, {"frequency_cm-1": 262, "symmetry": "T1u", "allowed_in": "infrared", "gruneisen_parameter": 0.57, "slope_cm-1_per_GPa": 2.5, "kinetic_energy_and_motion": "Ca 92%"}, {"frequency_cm-1": 351, "symmetry": "T1u", "allowed_in": "infrared", "gruneisen_parameter": 1.94, "slope_cm-1_per_GPa": 11.2, "kinetic_energy_and_motion": "N 83%, Ca 17%; stretches Ca–N"}], "bulk_modulus_GPa": 61}, "structure": {"cell": {"a": 4.792}, "sites": [["Ca", "3c", 0, 0.5, 0.5], ["Ge", "1a", 0, 0, 0], ["N", "1b", 0.5, 0.5, 0.5]], "relaxed_in": "r²SCAN", "starting_structure": "a measured one from the Crystallography Open Database"}, "ground_state": {"method": "r²SCAN", "program": "dft", "energy_above_hull_meV_per_atom": 0, "magnetic_order": "ferromagnetic", "kind_of_order_is_decided_in_this_method": false}, "notes_on_the_results": {"notes": ["If it's really a metal, free electrons largely hide the infrared lines.", "A separate calculation of its harmonic spectrum, by frozen waves, found no imaginary mode at its own wavevectors.", "The remaining notes are on the crystal's structure and ground state.", "The magnetic order is undecided, since the lowest states are too close to rank with confidence. DFT often gives a metal weak moments that the real one lacks, so this one's may not be real."]}, "run_times": {"this_property": ["r²SCAN relaxation in a fixed cell, 3 runs (5 atoms, 864 k-points, spin-polarised, 1 step): 5 to 6 s each on 16 vCPUs (AMD EPYC), summing to 16 s.", "r²SCAN finite-difference Γ-point phonons with their ground state, 3 runs (5 atoms, 864 k-points, spin-polarised): 36 to 63 s each on 16 vCPUs (AMD EPYC), summing to 2.6 min.", "Together these used 46 vCPU-minutes."]}}